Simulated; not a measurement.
{"film": "amorphous In–Ga–Zn oxide (In:Ga:Zn = 4:1:1)", "defect": "one added H", "method": "Plane-wave PAW DFT in VASP 6.6.1, with the potentials In_d, Ga_d_GW, Zn, O and H, at 450 eV, in a periodic amorphous cell of about 72 metal atoms, made self-consistent at the one k-point (¼, ¼, ¼). Each run begins with a rough one in PBEsol, which in a charged cell gives a BRMIX warning, as it starts from neutral atoms. Every run is a single point at a structure that r²SCAN relaxed in our DFT code, in a cell that a learned potential had quenched. A defect's structure is a minimum from a search about one site. It needn't be the lowest there, nor its charge the stable one. The cell has one defect for about 100 O, and a uniform background cancels any charge. Its O are matched to the perfect film's by the least movement, which also names any vacant site, and a distance from the defect is from the nearest of that site and its H. r²SCAN and LAK are meta-GGAs, and HSE06 is a screened hybrid. A shift is a core electron's binding energy, as XPS sees it, less its element's mean in the perfect cell. An initial-state shift has no hole, and is that of the depth of r²SCAN's 1s level, for the metals too. A shift with the hole comes from the cost in total energy of taking an electron from one atom's O 1s, In 3d, Ga 2p or Zn 2p shell and out of the cell, while the valence electrons relax, without spin, and the atoms and the other core electrons are held. That cost less the 1s level's depth is set against its mean over eight O, or two atoms of that metal, drawn at random from the perfect cell, and the difference is added to the initial-state shift. A defect's cell is aligned with the perfect one on the levels of the half of the atoms that lie furthest from the defect. The atoms described are any hydroxyl's O, the nearest metal to any H on metal and, where electrons are trapped, the nearby metal or pair of metals whose spheres gain most s electrons in r²SCAN. Beside an H, those must also match the metals that hold the electrons in our DFT code. If that leaves no O or no metal, the most changed one is added, which is that within 4 Å whose 1s level the defect moves most, up or down. In, Ga and Zn count as bonded to O within 2.65, 2.35 and 2.5 Å, and to H within 2.45, 2.2 and 2.25, and H to O within 1.3.", "film's_making": "The film is modelled by 7 cubic, periodic and stoichiometric cells of 174 atoms, with no surface and no hydrogen of their own. A learned potential cooled each from a melt, at 10 K/ps from 1,900 to 700 K, at no pressure. 1 more of this film's cells was dropped for beginning to crystallise. r²SCAN relaxed the cells to zero pressure, though a cube keeps a shear stress of about 1 GPa, and aged them: it put a vacancy (neutral, and +2) or a proton at each O, or a hydride beside each metal atom, relaxed, undid that and relaxed again, and kept any form that was over 0.04 eV lower with no O–O or metal–metal bond. A wider search can still find lower ones. A sputtered or ALD film isn't made so, and its structure may differ.", "known_errors": "An initial-state shift can have the wrong sign beside a defect: in our first 450 or so defects, r²SCAN's hole added 0.4 to 1.0 eV at a hydroxyl, and took 0.3 to 1.0 eV from a metal with trapped electrons, 0.2 ± 0.1 from a hydride's metal and 0.1 ± 0.2 from an O beside a vacancy. Beside a charged defect that was alone, with no free carriers, the shifts would be roughly 0.2 eV higher for each positive charge and lower for each negative one, which can be 100% of them, and that isn't added. The few drawn atoms leave the zero of the shifts with a hole unsure by about 0.04 eV, or 8% of a shift of 0.5 eV. In five defects' cells, a cutoff of 600 eV or four k-points moved r²SCAN's shifts by at most 0.01 eV, or 2% of their mean size. Between gases, such shifts were within about 5% of those of PySCF with all electrons, though each metal had only two or three gases. No larger cell was tried, and no second code has repeated a film.", "lab_check": "Against hydroxyls' measured O 1s shifts in eight crystalline hydroxides and oxyhydroxides, r²SCAN's were 14% (0.16 eV) off on average, mostly too small, which passes our bar of 25%. LAK's and HSE06's were 12% off. In amorphous InGaZnO₄, ZnGa₂O₄ and ZnAl₂O₄, seven separations of O 1s from a metal's line, less the same in that metal's own oxide, were 92% (0.23 eV) off in r²SCAN, which misses that bar, though the sources themselves scatter by 0.1 to 0.3 eV. The shifts of metal–metal bonds in GaSe and InSe had the right sign and were 33% too small, but are too few for a test. No shift at a vacancy or a hydride was checked.", "series": "XPS shifts: added H atoms in amorphous In–Ga–Zn oxide (In:Ga:Zn = 4:1:1)", "cell": {"name": "cell 2, site 167", "atoms_with_no_defect": "In48 Ga12 Zn12 O102", "side_Å": 13.23, "film's_density_g/cm³": 6.37}, "charge": "−1", "hydrogen_is": "a hydroxyl", "atoms_within_4_Å_of_the_defect_or_described_below,_by_their_numbers_in_this_cell,_xyz_in_Å": "H 174: 0.00 0.00 0.00; O 94: 0.78 0.56 0.15; O 116: -1.21 -1.63 0.35; Ga 58: 1.29 1.21 -1.57; O 160: 0.01 0.28 -2.53; In 33: 0.80 -2.20 1.10; In 7: -1.57 -1.28 -1.83; In 29: 0.45 2.08 1.76; O 95: 1.99 -1.89 -0.59; O 167: -1.15 1.10 2.62; O 155: -0.88 2.98 0.12; In 5: -2.49 -0.35 1.93; O 125: -0.09 -1.65 2.99; O 97: 2.48 -1.31 2.03; In 43: -2.54 2.19 -0.89; O 84: -2.62 0.51 -2.45; O 152: -3.55 0.71 0.27; In 26: 1.62 -1.38 -2.95; O 133: 2.36 2.53 1.16; O 115: -0.14 -2.46 -2.70; O 112: 2.72 0.41 -2.51; O 93: 1.37 2.99 -1.77; In 28: 3.77 -0.55 0.36; In 9: 5.52 1.74 -0.58", "about_this_form": ["A wider search in r²SCAN has since found a lower form at this site and charge.", "Its H is bonded as at charge +1, and metals nearby trap the two further electrons. Except in Ga-rich films with no In, such forms nearly always lie over their site's form at +1 in HSE06, even with the Fermi level at the conduction edge.", "The film doesn't go back once this defect is undone, so its changes include a lasting rearrangement."], "atoms": [{"line": "O 1s of atom 94", "is": "a hydroxyl's O", "neighbours_(and_how_many_O_each_metal_has)": "Ga at 1.91 Å (4 O), In at 2.24 Å (6 O); H at 0.969 Å", "from_the_defect_Å": 0.97, "in_the_perfect_film": "Ga at 1.85 Å (4 O), In at 2.09 Å (5 O), In at 2.19 Å (6 O)", "moved_from_there_Å": 0.65, "initial-state_shift_in_r²SCAN_eV": 0.96, "of_which_the_change_from_the_perfect_film_eV": 0.91, "shift_with_the_hole_eV": {"r²SCAN": 1.67, "LAK": 1.82, "HSE06": 1.67}}, {"line": "In 3d of atom 28", "is": "a metal with a share of the trapped electrons", "neighbours": "O at 2.17, 2.24, 2.39 and 2.42 Å; nearest metal In at 3.04 Å", "from_the_defect_Å": 3.83, "in_the_perfect_film": "O at 2.09, 2.17, 2.19, 2.19, 2.21 and 2.44 Å; nearest metal Ga at 3.02 Å", "moved_from_there_Å": 0.71, "s_electrons_gained_in_r²SCAN": 0.17, "initial-state_shift_in_r²SCAN_eV": 0.45, "of_which_the_change_from_the_perfect_film_eV": 0.41, "shift_with_the_hole_eV": {"r²SCAN": -0.22, "LAK": -0.22, "HSE06": -0.26}}, {"line": "In 3d of atom 9", "is": "a metal with a share of the trapped electrons", "neighbours": "O at 2.10, 2.15, 2.18 and 2.33 Å; nearest metal In at 3.04 Å", "from_the_defect_Å": 5.82, "in_the_perfect_film": "O at 2.04, 2.12, 2.16, 2.18 and 2.33 Å; nearest metal Zn at 3.13 Å", "moved_from_there_Å": 0.1, "s_electrons_gained_in_r²SCAN": 0.07, "initial-state_shift_in_r²SCAN_eV": 0.1, "of_which_the_change_from_the_perfect_film_eV": 0.01, "shift_with_the_hole_eV": {"r²SCAN": -0.45, "LAK": -0.51, "HSE06": -0.49}}], "other_atoms_within_4_Å": {"columns": "the atom (and its neighbours), its distance from the defect in Å, its initial-state shift in r²SCAN, and the change in that from the perfect film, in eV", "rows": ["O 116 (In4) 2.06 0.77 0.08", "Ga 58 (4 O) 2.37 0.25 0.36", "O 160 (In3Ga) 2.55 0.22 -0.09", "In 33 (5 O) 2.59 0.34 0.04", "In 7 (5 O) 2.73 0.25 0.02", "In 29 (6 O, was 5 O) 2.76 -0.50 -0.33", "O 95 (In4) 2.80 -0.31 -0.23", "O 167 (In2Ga) 3.07 0.00 -0.02", "O 155 (In4) 3.11 -0.32 -0.06", "In 5 (6 O) 3.17 0.42 0.07", "O 125 (In3) 3.41 -0.07 0.06", "O 97 (In4) 3.46 0.10 -0.08", "In 43 (6 O) 3.47 0.20 0.15", "O 84 (In4) 3.62 0.34 0.21", "O 152 (In3Ga, was In2Ga) 3.63 0.10 -0.04", "In 26 (6 O) 3.64 -0.31 -0.11", "O 133 (In2Zn, was In3Zn) 3.65 -1.03 -1.26", "O 115 (In2Zn) 3.66 -0.55 0.04", "O 112 (In2Ga, was In3Ga) 3.72 0.10 -0.20", "O 93 (In2Ga) 3.73 -0.14 0.10"]}, "initial-state_shifts_in_r²SCAN_of_the_cell's_101_O_other_than_a_hydroxyl's": {"mean_change_from_the_perfect_film_of_the_13_within_4_Å_eV": -0.11, "greatest_eV": {"here": 0.77, "at_the_same_sites_in_the_perfect_film": 0.87}, "number_over_+0.8_eV": {"here": 0, "at_the_same_sites_in_the_perfect_film": 1}}, "rough_addition_to_the_shifts_beside_the_defect_if_it_were_alone,_with_no_background_or_free_carriers,_as_a_point_charge_in_the_film's_calculated_static_permittivity_eV": -0.18, "mean_seconds_for_one_hole_on_16_vCPUs,_with_the_last_two_starting_from_r²SCAN's_orbitals": {"the start in PBEsol": 334, "r²SCAN": 503, "LAK": 656, "HSE06": 2971}, "run_times": ["r²SCAN ground state, with core levels and field gradients, in VASP, 2 runs (174 to 175 atoms): 776 to 924 s each on 16 vCPUs (AMD EPYC).", "single points with a core hole in r²SCAN, then LAK, then HSE06, in VASP, 3 runs (175 atoms): 4,218 to 4,650 s each on 16 vCPUs (AMD EPYC).", "LAK ground state, with core levels and field gradients, in VASP (175 atoms): 1,034 s on 16 vCPUs (AMD EPYC).", "HSE06 ground state, with core levels and field gradients, in VASP (175 atoms): 3,862 s on 16 vCPUs (AMD EPYC)."]}